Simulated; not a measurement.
{"property": "binding of a point defect to a dislocation", "host": "GaP", "host_structure": "zinc-blende", "dislocation": "30° Shockley partial", "burgers_vector": "1/6⟨112⟩, 2.23 Å long", "line": "⟨110⟩", "glide_plane": "{111}", "core": "Ga core", "form": "glide set, with its core atoms paired along the line", "defect": "Sn in place of Ga", "series": ["Substitutes for Ga, and its vacancy, at the 30° Shockley partial (Ga core) in GaP, by defect", "Sn in place of Ga at the dislocations of GaP, by dislocation"], "definition": "The defect's energy in the perfect crystal less that at its best place found at the core, each over the same cell without it, so that a positive value means attraction. The defect is defined by the atoms added and removed, and may take any shape. The main value has the Fermi level at the middle of each method's own gap, and on each side the charge that HSE06 makes stable there, among those found. The cores' own bands keep their filling.", "cell": "A periodic cell of 576 atoms, 15.4 Å long along the line, has two straight dislocations of opposite sign, joined by a ribbon of intrinsic stacking fault. Each lies 19 Å from the nearest other, and the cell was strained to cancel its mean stress, except along the line. The two cores are chemically unlike, and can carry opposite charges, which shifts each one's electrostatic potential. One dislocation takes the defect.", "method": "Plane-wave PAW DFT in our DFT code, at 0 K, with no vibrations or spin–orbit coupling. Every run has a cutoff of 330 eV (the middle of its fade, and below the program's default for many elements) and Gaussian smearing of 0.01 eV. r²SCAN relaxed the structures, at its own lattice. The values in HSE06 and a dielectric-dependent r²SCAN hybrid (10.7% exact exchange, which is 1/ε∞ in r²SCAN) are single points on those. Each supercell's energy follows our DFT code's search for lower electronic states, magnetic ones included. The reference is a perfect supercell of 576 atoms with the same length along the line. Forces are under 0.02 eV/Å, at the k-point (¼, ¼, ¼). Charged cells have Kumagai and Oba's correction, with r²SCAN's static permittivity (a mean of 11.4), and the two cells are aligned by the potential at the atoms farthest from the cores. A charge counts only where our own test finds its carriers bound to the defect, and not spread through the cell or along a core. A carrier that only a hybrid's own relaxation would trap is missed.", "search": "At the core the learned potential PET-MAD made 62 relaxations, from unlike sites and from random leaps. At each charge of the main search another learned potential relaxed 42 starts. DFT relaxed 10 structures: the lowest of those and some sites picked for their strain or bonding, and at other charges its own lowest and some with a bond opened. The perfect crystal was searched likewise, with 4 in DFT.", "known_errors": "This kind of calculation missed its small check against measurements. In Si, r²SCAN binds neutral O 44% and neutral B 90% more strongly than measured, and neutral Au 53% more weakly, though measurements average over sites. A weaker check of sites, mostly against images of nitride alloys, passed with 9 of 10: in eight cases in GaN, AlN and diamond (four from one experiment) r²SCAN puts the solute on the observed side of the core, as its size alone would, and in GaN it picks the dislocation that gathers more Al, but not the one that gathers more Mg. Binding energies in other hosts, and the charge levels, are unchecked. In 15 repeats, a cell with 1.8 times the atoms changed r²SCAN's binding by 0.025 eV (3%) on average, and by up to 0.08 eV (20%) for a charged dopant in GaAs. In 5, a longer line changed it by 0.016 eV (1%) on average. In 29 random cases, two searches from different seeds, one twice as wide and neither with exchanges of atoms, gave main values within 0.05 eV in 25. For a vacancy and an interstitial in SiC they differed by 0.6 and 0.7 eV (19 and 66%). In 6 cases the energy at some charge differed by over 0.1 eV, so the other charges and the levels are less sure. On 67 bindings in 14 semiconductors, r²SCAN in VASP differed by 0.024 eV (2%) on average, and at most by 0.18 eV (43%), for Cu in InP. That leaves out five in which VASP ended in another spin state, and those in which it gave no value. In 58 tests of r²SCAN, PBEsol and RPBE on small cells, these settings gave forces within 0.5% of those at 600 eV with the default cores.", "doubts": ["A charged defect's binding here includes the electrostatic potential of a charged line, which depends on the distance to the other core, and in a real crystal on its screening."], "charge": {"at_the_core": 1, "in_the_perfect_crystal": 1}, "binding_energy_eV": {"r²SCAN": 0.69, "HSE06": 0.73, "dielectric-dependent r²SCAN hybrid": 0.72}, "agreement": "All find attraction. They span 0.04 eV, or 6% of their mean size.", "by_charge": {"+2": {"r²SCAN at the core": "3 P + 1 Ga at 2.47–2.67 Å, 1.0 μB, but not stable while the clean core is neutral, so the core itself may hold these carriers", "r²SCAN in the perfect crystal": "not calculated"}, "+1": {"r²SCAN at the core": "3 P + 1 Ga at 2.47–2.67 Å, 0.0 μB", "r²SCAN in the perfect crystal": "4 P at 2.50 Å, 0.0 μB", "binding_eV": {"r²SCAN": 0.69, "HSE06": 0.73}}, "0": {"r²SCAN at the core": "leaves electrons in a band", "r²SCAN in the perfect crystal": "leaves electrons in a band"}, "−1": {"r²SCAN at the core": "changes the other dislocation's bonds, probably by passing carriers to it", "r²SCAN in the perfect crystal": "leaves electrons in a band"}}, "charge_levels": {"about": "Transitions between the charges that count, in eV above the perfect crystal's valence edge, so with no shallow, hydrogen-like ones. HSE06 has only the charges that r²SCAN makes stable, or nearly so, in or near its gap, at the core or in the crystal. The core's are given only within the window in which the clean core stays neutral, as judged by the clean array's bands and by opening a bond to trap two carriers.", "r²SCAN": {"crystal's_gap": 1.85, "in_the_perfect_crystal": "none found", "window": [0.42, 1.47], "at_the_core": "none found", "binding_eV_with_the_Fermi_level_at_the_window's_ends": [0.69, 0.69]}, "HSE06": {"crystal's_gap": 2.23, "in_the_perfect_crystal": "none found", "window": [0.71, 1.96], "at_the_core": "none found", "binding_eV_with_the_Fermi_level_at_the_window's_ends": [0.73, 0.73]}}, "by_place": {"about": "r²SCAN's binding at each unlike place that it relaxed, with the charge +1 there and in the perfect crystal.", "columns": ["x from the core's middle (Å)", "y", "the clean site's volume (% over the crystal's)", "nearest atoms", "binding (eV)"], "rows": [[0.1, 0.7, 1.2, "3 P + 1 Ga at 2.47–2.67 Å", 0.69], [0.1, 0.7, 1.9, "3 P + 1 Ga at 2.47–2.67 Å", 0.67], [1.8, -2.6, 5.1, "4 P at 2.52–2.55 Å", 0.27], [-1.0, 3.8, -4.7, "4 P at 2.47–2.49 Å", 0.19], [-9.5, -8.9, 0.2, "4 P at 2.50 Å", 0.02, "between the dislocations"]]}, "structures_in_r²SCAN": {"about": "Of the main states. Atoms are given in Å from the guest, with z along the line, and at the core y normal to {111}. The crystal's nearest neighbours are 2.36 Å apart. A Löwdin charge depends on its basis, and suits only a comparison of the two places.", "clean_core": {"period_ang": 7.71, "in_7.71_ang_of_line": {"rings_of_3_4_5_or_7_atoms": {"5": 3}, "atoms_without_their_four_usual_neighbours": {"Ga bonded to 1 Ga and 3 P": 2}}, "shortest_and_longest_bonds_ang": {"Ga–P": [2.32, 2.46], "Ga–Ga": [2.48, 2.48]}, "least_and_greatest_bond_angle_deg": [88, 128]}, "at_the_core": {"ang_from_the_core's_middle": 0.7, "side": "the extra half-plane's (compressed)", "clean_site's_Voronoi_volume_percent_over_the_crystal's": 1.2, "clean_site's_neighbours": {"Ga": 1, "P": 3}, "electron's_potential_energy_at_the_clean_site_over_the_far_atoms'_eV": 0.71, "nearest_atoms": "3 P + 1 Ga at 2.47–2.67 Å", "ang_off_its_site": 0.04, "host_atoms_that_moved_over_0.3_bonds": 0, "Lowdin_charge_e": 0.45, "moment_added_to_the_cell_muB": 0.0, "charge_correction_eV": 0.07, "atoms": ["Sn 0.00 0.00 0.00", "P 2.19 -1.08 0.40", "P -0.01 2.38 0.76", "P -2.05 -1.01 1.06", "Ga -0.07 0.02 -2.67", "Ga -3.25 -0.23 -0.89", "Ga -1.14 3.11 -1.15", "Ga 3.19 -0.24 -1.58", "P -2.13 -1.01 -2.82", "Ga 2.23 3.03 0.59", "Ga 1.75 -3.40 -0.02", "P -0.04 2.31 -3.09", "Ga 3.10 -0.17 2.41", "P -3.28 2.15 -0.99", "Ga -1.77 -3.35 1.42", "P 1.90 -0.98 -3.47", "P -0.56 -4.06 -0.44", "P 3.25 2.15 -1.36", "Ga -1.14 3.01 2.75"]}, "in_the_perfect_crystal": {"nearest_atoms": "4 P at 2.50 Å", "ang_off_its_site": 0.0, "host_atoms_that_moved_over_0.3_bonds": 0, "Lowdin_charge_e": 0.58, "moment_added_to_the_cell_muB": 0.0, "charge_correction_eV": 0.07, "atoms": ["Sn 0.00 0.00 0.00", "P 1.18 -0.83 -2.04", "P 1.18 -0.83 2.04", "P -2.35 -0.83 0.00", "P 0.00 2.50 0.00", "Ga -0.02 0.01 -3.91", "Ga -0.02 0.01 3.91", "Ga -3.38 0.01 -1.97", "Ga -3.38 0.01 1.97", "Ga -1.14 3.18 1.97", "Ga -1.14 3.18 -1.97", "Ga 2.28 3.18 0.00", "Ga 3.40 0.01 -1.94", "Ga -2.24 -3.21 0.00", "Ga 1.12 -3.21 -1.94", "Ga 1.12 -3.21 1.94", "Ga 3.40 0.01 1.94"]}}, "run_times": ["r²SCAN relaxation of the host alone in the dipole's cell, with a search for lower electronic states, in our DFT code (576 atoms): 46 s on one H200.", "a search of a defect's sites and shapes, with the learned potential PET-MAD, 2 runs (576 atoms): 151 to 212 s each on 16 vCPUs (AMD EPYC).", "r²SCAN relaxation of the defect in the dipole's cell, with a search for lower electronic states, in our DFT code, 10 runs (576 atoms): 43 to 125 s each on one H100.", "relaxations with a learned potential, and not DFT, 7 runs (576 atoms): 4 to 8 s each on one shared H100.", "HSE06 single point of the defect in the dipole's cell, with a search for lower electronic states, in our DFT code, 2 runs (576 atoms): 86 to 95 s each on one H100.", "HSE06 single point of the host alone in the dipole's cell, with a search for lower electronic states, in our DFT code (576 atoms): 86 s on one H100.", "r²SCAN relaxation of carriers that the clean core traps, in the dipole's cell, with a search for lower electronic states, in our DFT code, 2 runs (576 atoms): 43 to 76 s each on one H100.", "HSE06 single point of carriers that the clean core traps, in the dipole's cell, with a search for lower electronic states, in our DFT code (576 atoms): 87 s on one H100.", "dielectric-dependent r²SCAN hybrid single point of the defect in the dipole's cell, with a search for lower electronic states, in our DFT code (576 atoms): 117 s on one H100.", "dielectric-dependent r²SCAN hybrid single point of the host alone in the dipole's cell, with a search for lower electronic states, in our DFT code (576 atoms): 116 s on one H200.", "r²SCAN relaxation of the host alone in the perfect supercell, with a search for lower electronic states, in our DFT code (576 atoms): 35 s on one H200.", "r²SCAN relaxation of the defect in the perfect supercell, with a search for lower electronic states, in our DFT code, 4 runs (576 atoms): 42 to 102 s each on one H200.", "HSE06 single point of the defect in the perfect supercell, with a search for lower electronic states, in our DFT code (576 atoms): 82 s on one H200.", "HSE06 single point of the host alone in the perfect supercell, with a search for lower electronic states, in our DFT code (576 atoms): 79 s on one H200.", "dielectric-dependent r²SCAN hybrid single point of the defect in the perfect supercell, with a search for lower electronic states, in our DFT code (576 atoms): 114 s on one H200.", "dielectric-dependent r²SCAN hybrid single point of the host alone in the perfect supercell, with a search for lower electronic states, in our DFT code (576 atoms): 112 s on one H200."]}